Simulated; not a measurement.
{"material": "amorphous SiO₂/largely crystalline HfO₂ with an oxide layer of 50% Ce and 50% Gd", "family": "dipole layers between amorphous silica and largely crystalline hafnia", "design": {"dopant": "Ce", "codopant": "Gd", "share": 50}, "added_cations_1e14_per_cm2": {"Ce": 3.63, "Gd": 3.63}, "method": "Learned potentials made this structure. NEP89 quenched the two films, and PET-MAD relaxed them, and then, with every mass set to 25 u, melted the middle of the stack at 5000 K, held it at 3200 K for 4.5 ps, cooled it to 1400 K in 9 ps and then to 100 K, and relaxed it. r²SCAN in VASP at 420 eV (PAW, Γ point, dipole correction) then relaxed it for up to 12 steps, towards 0.12 eV/Å. Atoms tagged 0 stayed where the potentials put them, and those tagged 2 moved as one body. A threshold shift is the vacuum step of a blank, which is the same stack with a layer of HfO₂, less this stack's. The learned potential is poor for open 4f shells, so it melted Y in place of Gd, and only the DFT relaxation tells the two apart. There Gd is trivalent, with its 4f electrons held in the core, so their levels are left out of the gap. Our DFT code has no PAW file of Eu, Gd or Yb with 4f in the core, so VASP calculated these cells. The undoped ones are our DFT code's.", "check_against_measurements": "This method missed its check: for six elements, differences between mean shifts were 0.32 V off, where 0.25 was allowed and predicting no change gives 0.44. That supports a large change's direction, and not its size. The other quantities are unchecked. No measured shift was compared for Ce. Measured with Gd alone, in other stacks: about −0.35 V from a cap of unknown dose, though +0.11 V without the gate's silicon overlayer (Caraveo-Frescas et al., Applied Physics Letters, 2012).", "limits": "There is no silicon channel, gate metal or fixed charge, and the layer was put at the interface by hand. The potentials have no explicit long-range electrostatics. PET-MAD's energies favour large dipoles more than r²SCAN's do, so it probably exaggerates differences between layers. The slab's free faces can set its gap. The melt's height is fixed by an assumed volume for each oxide, which the added thickness mostly repeats.", "note": "This is one small glass. Its step scatters from glass to glass by 0.6 to 1.2 V, depending on the layer, so only the mean of many is a prediction. A state's shares are of its weight inside VASP's PAW spheres, and another division would give other shares.", "zero_of_the_shifts": "The blank only adds HfO₂ to HfO₂, which should shift nothing, yet its vacuum step lies 0.26 ± 0.05 V from that of the stack with no layer, for an unknown cause. So the zero of these shifts is unsure by about that much, and those from the blank were mostly more negative than the measured ones.", "threshold_shift_of_all_cells_V": {"mean": -0.372, "standard_error": 0.061, "cells": 125, "mean_from_the_stack_with_no_layer": -0.116}, "r2SCAN": {"vacuum_step_hafnia_less_silica_eV": -1.615, "slab_gap_eV": 1.32, "highest_filled_state_shares": {"O": 0.88, "Si": 0.0, "Hf": 0.02, "Ce": 0.06, "Gd": 0.04}, "lowest_empty_state_shares": {"O": 0.02, "Si": 0.0, "Hf": 0.0, "Ce": 0.98, "Gd": 0.0}, "threshold_shift_V": 0.066, "largest_force_left_eV_per_angstrom": 0.446, "dopants": {"Ce": {"effective_coordination_number": 5.65, "oxygen_bond_angstrom": 2.284, "share_of_its_oxygens_on_Si": 0.25, "share_of_its_oxygens_on_Hf": 0.75}, "Gd": {"effective_coordination_number": 5.79, "oxygen_bond_angstrom": 2.311, "share_of_its_oxygens_on_Si": 0.4, "share_of_its_oxygens_on_Hf": 0.55}}, "Si_O_Si_bridges": 43, "oxygens_on_one_Si": 10, "O_O_bonds": 0}, "structure_from_the_learned_potentials": {"cell_angstrom": [10.5, 10.5, 29.0], "elements": "O O Si O O O O O O O Si O O O Si Si O O Si Si O O Si Si O O Si O Si Si O Si Si Si Si Si O Si Si O Si O Si O O O O O Si O O O O O O Si O O O O O O O Si O O Si O O O O O Hf O O Hf O O O O O Hf Hf Hf O Hf O O O O Hf O O O Hf O O Hf Hf O O O O O O O Hf O O O Hf Hf Hf O O O O O O O O Hf O O O Hf Hf Hf O Hf O Hf O O Hf O O O O Hf Hf Hf O O O O Ce Ce O Gd Ce O O O O O Gd O Gd O O Gd O Ce O O", "tags": "0101110100101101000010010111110001110000000001010000111101111101111110002112122122111122222122111122112112122111211221212211211212222112112212211111111111111111111111", "positions_angstrom": [[8.918, 8.432, 8.196], [3.18, 7.463, 13.59], [9.775, 1.052, 6.963], [7.453, 10.117, 10.195], [0.73, 9.543, 9.372], [5.291, 0.806, 10.903], [4.837, 8.443, 7.794], [1.144, 4.786, 15.91], [6.283, 1.078, 8.41], [0.777, 1.049, 6.375], [7.834, 8.978, 11.304], [5.702, 6.305, 5.366], [2.999, 1.47, 11.579], [5.071, 6.588, 9.804], [7.134, 6.383, 6.238], [2.536, 7.991, 12.213], [3.78, 4.45, 5.111], [2.109, 9.531, 5.251], [1.842, 8.138, 6.092], [5.511, 2.351, 7.765], [9.297, 8.438, 10.792], [2.535, 3.349, 7.065], [4.111, 5.93, 5.762], [8.089, 3.849, 10.287], [6.579, 3.515, 7.542], [1.757, 0.622, 13.735], [0.635, 0.709, 9.628], [2.618, 6.968, 10.906], [10.235, 5.352, 15.304], [10.149, 8.298, 9.396], [4.159, 5.885, 7.386], [8.142, 3.76, 7.264], [2.794, 3.078, 8.634], [2.133, 1.955, 12.916], [1.602, 5.886, 10.179], [10.486, 4.235, 12.345], [8.94, 2.442, 6.663], [2.239, 0.499, 5.949], [9.228, 8.556, 6.606], [8.087, 7.658, 5.836], [5.133, 6.892, 8.229], [8.111, 5.044, 6.239], [3.501, 2.99, 5.8], [4.367, 2.756, 8.833], [4.866, 2.257, 6.29], [0.228, 0.856, 11.149], [2.849, 6.98, 5.443], [7.102, 5.09, 10.556], [3.508, 9.333, 8.124], [3.264, 0.193, 7.23], [6.653, 6.576, 7.781], [2.259, 8.384, 7.661], [0.486, 6.854, 9.373], [0.83, 5.218, 11.419], [1.042, 8.475, 12.467], [3.808, 0.136, 11.052], [0.204, 7.961, 6.149], [2.304, 4.565, 9.381], [7.253, 2.416, 10.466], [6.836, 7.702, 11.343], [3.526, 9.388, 12.056], [8.524, 8.418, 17.061], [8.663, 4.085, 8.775], [6.627, 0.964, 9.995], [3.517, 9.929, 9.616], [9.179, 3.8, 11.479], [6.093, 6.271, 11.048], [1.832, 1.822, 9.159], [5.064, 0.549, 16.057], [9.102, 10.183, 6.354], [2.8, 1.732, 5.018], [9.939, 0.973, 8.583], [10.329, 7.865, 23.555], [3.156, 7.332, 18.772], [5.085, 9.865, 20.343], [6.829, 2.617, 23.558], [1.606, 5.088, 20.441], [1.582, 3.911, 23.93], [3.329, 1.142, 22.168], [5.108, 3.208, 17.079], [10.327, 9.117, 21.972], [3.329, 2.616, 23.556], [5.144, 1.268, 17.892], [10.218, 9.174, 19.726], [6.212, 7.432, 18.882], [6.836, 3.819, 15.996], [8.579, 1.472, 23.982], [3.329, 6.393, 22.17], [6.83, 6.392, 22.17], [8.577, 9.16, 23.93], [8.579, 5.28, 22.457], [8.691, 7.896, 19.784], [10.33, 6.395, 22.166], [1.578, 1.47, 23.98], [1.876, 1.121, 18.329], [8.805, 4.877, 15.957], [10.118, 5.046, 13.709], [10.359, 4.18, 19.808], [3.329, 7.866, 23.557], [5.079, 1.47, 23.982], [8.57, 5.108, 20.377], [0.01, 5.454, 18.289], [10.328, 1.143, 22.169], [9.43, 10.143, 15.013], [8.588, 10.431, 20.24], [5.08, 6.72, 23.982], [10.362, 9.079, 16.35], [6.828, 9.116, 21.973], [10.328, 3.867, 21.976], [3.475, 6.245, 16.21], [6.922, 9.038, 19.787], [8.301, 1.168, 18.399], [6.83, 7.865, 23.557], [1.606, 10.088, 20.205], [2.86, 4.74, 18.101], [5.075, 3.911, 23.93], [8.576, 3.912, 23.932], [3.646, 2.008, 19.162], [6.829, 1.143, 22.17], [3.189, 2.904, 13.732], [8.581, 6.72, 23.982], [5.079, 0.03, 22.457], [6.304, 6.055, 16.215], [10.259, 0.139, 18.08], [3.329, 3.866, 21.972], [3.11, 3.802, 19.839], [7.002, 3.818, 19.858], [1.578, 0.03, 22.455], [5.043, 4.706, 20.131], [5.079, 5.28, 22.458], [5.078, 9.16, 23.93], [8.578, 0.031, 22.457], [6.829, 3.865, 21.974], [8.913, 2.801, 19.351], [3.348, 9.05, 19.732], [1.577, 9.161, 23.928], [1.828, 9.176, 15.943], [7.554, 1.948, 16.755], [3.329, 9.115, 21.973], [10.329, 2.616, 23.558], [1.671, 6.4, 17.386], [1.578, 5.281, 22.458], [1.578, 6.72, 23.982], [7.075, 4.696, 18.099], [8.008, 9.711, 12.73], [5.414, 5.708, 12.384], [4.951, 5.985, 17.899], [8.464, 6.558, 17.801], [3.459, 10.254, 18.177], [6.939, 0.16, 14.756], [3.564, 9.862, 14.823], [6.503, 1.997, 19.325], [6.757, 10.287, 18.228], [7.103, 2.613, 14.289], [5.219, 0.903, 13.526], [10.479, 6.932, 15.884], [3.146, 3.72, 15.857], [0.832, 2.915, 12.731], [10.333, 10.119, 12.878], [5.188, 4.26, 14.732], [2.28, 1.881, 16.654], [4.978, 6.601, 14.392], [5.392, 8.814, 14.722], [5.407, 2.857, 13.039], [1.236, 2.686, 19.46], [0.584, 8.081, 18.269]]}, "structure_after_r2SCAN": {"cell_angstrom": [10.5, 10.5, 29.0], "elements": "O O Si O O O O O O O Si O O O Si Si O O Si Si O O Si Si O O Si O Si Si O Si Si Si Si Si O Si Si O Si O Si O O O O O Si O O O O O O Si O O O O O O O Si O O Si O O O O O Hf O O Hf O O O O O Hf Hf Hf O Hf O O O O Hf O O O Hf O O Hf Hf O O O O O O O Hf O O O Hf Hf Hf O O O O O O O O Hf O O O Hf Hf Hf O Hf O Hf O O Hf O O O O Hf Hf Hf O O O O Ce Ce O Gd Ce O O O O O Gd O Gd O O Gd O Ce O O", "tags": "0101110100101101000010010111110001110000000001010000111101111101111110002112122122111122222122111122112112122111211221212211211212222112112212211111111111111111111111", "positions_angstrom": [[8.918, 8.432, 8.196], [3.256, 7.342, 13.683], [9.775, 1.052, 6.963], [7.552, 10.054, 10.106], [0.757, 9.544, 9.308], [5.387, 0.633, 10.901], [4.837, 8.443, 7.794], [1.366, 4.351, 15.772], [6.283, 1.078, 8.41], [0.777, 1.049, 6.375], [7.902, 8.894, 11.207], [5.702, 6.305, 5.366], [3.046, 1.271, 11.498], [5.068, 6.553, 9.792], [7.134, 6.383, 6.238], [2.646, 7.826, 12.264], [3.78, 4.45, 5.111], [2.109, 9.531, 5.251], [1.842, 8.138, 6.092], [5.511, 2.351, 7.765], [9.396, 8.384, 10.772], [2.535, 3.349, 7.065], [4.111, 5.93, 5.762], [8.099, 3.789, 10.275], [6.579, 3.515, 7.542], [1.75, 0.568, 13.678], [0.648, 0.698, 9.617], [2.667, 6.837, 10.948], [10.405, 4.898, 15.268], [10.202, 8.284, 9.342], [4.159, 5.885, 7.386], [8.142, 3.76, 7.264], [2.794, 3.078, 8.634], [2.195, 1.837, 12.799], [1.612, 5.862, 10.136], [10.54, 4.132, 12.238], [8.94, 2.442, 6.663], [2.239, 0.499, 5.949], [9.228, 8.556, 6.606], [8.087, 7.658, 5.836], [5.133, 6.892, 8.229], [8.111, 5.044, 6.239], [3.501, 2.99, 5.8], [4.367, 2.756, 8.833], [4.866, 2.257, 6.29], [0.242, 0.758, 11.146], [2.849, 6.98, 5.443], [7.097, 5.004, 10.559], [3.508, 9.333, 8.124], [3.264, 0.193, 7.23], [6.653, 6.576, 7.781], [2.259, 8.384, 7.661], [0.568, 6.866, 9.294], [0.712, 5.22, 11.3], [1.159, 8.336, 12.509], [3.897, -0.038, 11.066], [0.204, 7.961, 6.149], [2.32, 4.546, 9.37], [7.265, 2.344, 10.461], [6.908, 7.628, 11.232], [3.646, 9.2, 12.057], [9.042, 8.097, 17.724], [8.663, 4.085, 8.775], [6.69, 0.884, 9.955], [3.531, 9.844, 9.629], [9.183, 3.678, 11.462], [6.106, 6.216, 11.01], [1.829, 1.826, 9.162], [5.254, 0.221, 15.912], [9.102, 10.183, 6.354], [2.8, 1.732, 5.018], [9.939, 0.973, 8.583], [10.62, 7.074, 23.332], [3.538, 6.609, 18.734], [5.396, 9.121, 20.133], [7.119, 1.826, 23.335], [1.884, 4.277, 20.237], [1.872, 3.119, 23.706], [3.62, 0.351, 21.945], [5.417, 2.703, 17.044], [10.618, 8.326, 21.749], [3.62, 1.825, 23.332], [5.382, 0.622, 17.816], [10.447, 8.444, 19.511], [6.675, 6.674, 18.762], [7.108, 3.261, 15.899], [8.87, 0.68, 23.759], [3.62, 5.602, 21.947], [7.121, 5.601, 21.946], [8.868, 8.369, 23.707], [8.87, 4.489, 22.234], [9.026, 7.074, 19.926], [10.62, 5.603, 21.943], [1.868, 0.678, 23.757], [2.132, 0.302, 17.951], [9.038, 4.264, 15.906], [10.218, 4.836, 13.661], [10.661, 3.331, 19.614], [3.62, 7.075, 23.334], [5.369, 0.679, 23.758], [8.867, 4.334, 20.159], [0.267, 4.754, 18.2], [10.619, 0.352, 21.946], [9.43, 9.519, 15.051], [8.833, 9.712, 20.026], [5.37, 5.929, 23.759], [10.534, 8.534, 16.306], [7.119, 8.324, 21.75], [10.619, 3.076, 21.752], [3.671, 5.736, 16.164], [7.247, 8.364, 19.566], [8.559, 0.418, 18.162], [7.121, 7.074, 23.334], [1.868, 9.382, 20.009], [3.142, 4.073, 17.971], [5.365, 3.12, 23.707], [8.866, 3.121, 23.709], [3.891, 1.217, 19.048], [7.12, 0.352, 21.947], [3.33, 2.742, 13.553], [8.872, 5.928, 23.759], [5.37, -0.762, 22.234], [6.544, 5.53, 16.164], [10.575, -0.404, 17.927], [3.619, 3.075, 21.749], [3.384, 3.017, 19.64], [7.297, 3.065, 19.671], [1.868, -0.761, 22.231], [5.328, 3.936, 19.936], [5.369, 4.489, 22.234], [5.369, 8.369, 23.707], [8.868, -0.76, 22.234], [7.119, 3.074, 21.751], [9.167, 2.034, 19.139], [3.611, 8.384, 19.56], [1.868, 8.37, 23.705], [1.884, 9.168, 16.074], [7.826, 1.345, 16.583], [3.62, 8.324, 21.749], [10.62, 1.825, 23.335], [1.976, 5.72, 17.402], [1.869, 4.489, 22.234], [1.868, 5.929, 23.759], [7.406, 4.053, 17.972], [8.041, 9.614, 12.642], [5.417, 5.675, 12.337], [5.252, 5.317, 17.816], [8.797, 5.85, 17.964], [3.801, 9.524, 17.961], [7.122, -0.219, 14.688], [3.697, 9.66, 14.777], [6.793, 1.262, 19.164], [6.922, 9.628, 17.986], [7.289, 2.123, 14.149], [5.16, 0.584, 13.45], [10.502, 6.454, 15.909], [3.443, 3.206, 15.741], [1.003, 2.881, 12.506], [10.393, 9.954, 12.887], [5.458, 3.814, 14.653], [2.768, 1.273, 16.444], [5.114, 6.331, 14.392], [5.558, 8.497, 14.717], [5.56, 2.514, 12.936], [1.52, 1.94, 19.084], [1.051, 7.417, 18.194]]}, "run_times": ["melt and quench of 2 cells with the learned potential PET-MAD, 64 runs (166 atoms): 2,301 to 6,951 s each on 4 vCPUs (AMD EPYC, Intel Xeon).", "r²SCAN relaxation in VASP, 128 runs (166 atoms): 1,410 to 22,341 s each on 16 vCPUs (AMD EPYC, Intel Xeon).", "HSE06 single point in VASP, 4 runs (166 atoms): 1,555 to 2,785 s each on 16 vCPUs (AMD EPYC, Intel Xeon)."]}